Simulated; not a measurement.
{"title": "Later ligand exchange, on amorphous SiO₂ with 4.1 OH per nm²: first ZrBr₄ binds at O–H and loses Br as HBr; and in this step the grafted group loses Br as HBr to another O–H", "sort": "later ligand exchange", "process": "Steps of this sort occur in a precursor's half-cycle of atomic layer deposition. These molecules and this surface are one of many combinations that were calculated for comparison, and need not be a working process.", "equation": "O–H* + O–ZrBr₃* → (O)₂ZrBr₂* + HBr", "notation": "A star marks what is bound to the surface. The atoms before a grafted atom count the surface's hydrogens that its ligands have taken, and it may be bonded to more.", "surface": "amorphous SiO₂ with 4.1 OH per nm², carrying the product of O–H* + ZrBr₄ → O–ZrBr₃* + HBr. Its Zr atom is bonded to one O and one OH of the face's own", "molecules": ["ZrBr₄, zirconium tetrabromide", "HBr, hydrogen bromide"], "series": [{"series": "on several surfaces: first ZrBr₄ binds at X–H and loses Br as HBr; and in this step the grafted group loses Br as HBr to another X–H", "what_changes": "the surface", "here": "amorphous SiO₂ with 4.1 OH per nm²"}, {"series": "on amorphous SiO₂ with 4.1 OH per nm²: first MBr₄ binds at O–H and loses Br as HBr; and in this step the grafted group loses Br as HBr to another O–H", "what_changes": "the central atom M", "here": "Zr"}, {"series": "on amorphous SiO₂ with 4.1 OH per nm²: first ZrL₄ binds at O–H and loses L as HL; and in this step the grafted group loses L as HL to another O–H", "what_changes": "the ligand L", "here": "Br"}], "method": {"slab": "The slab was cut from a glass that the learned potential PET-MAD-S 1.6 quenched from the melt, and that r²SCAN+rVV10 relaxed to zero stress. Its lower part is held, and the cut bonds there are capped with H or OH. That potential chose which silanols to condense, and annealed the top, and r²SCAN+rVV10 then chose among several forms. This is one patch of 1.5 nm² of one glass, whose sites differ from each other and from other patches'. It has strained small rings, and hollows about 5 Å deep. The first exchange was kept to silanols with another Si's within 3.2 Å, so that a second is in reach. For this record DFT relaxed all but the 34 held atoms of the slab's 104 (ZrSi₂₉H₁₁O₆₀Br₃), in a periodic cell of 12.05 by 12.04 Å at 91° (1.45 nm²) that is 25 Å high. Any DFT that went into making the slab beforehand, as for its lattice constants, was done in our DFT code, another plane-wave PAW code.", "dft": "Plane-wave PAW DFT in VASP 6.6.1, with a cutoff of 500 eV, the Γ point alone, Gaussian smearing of 0.01 eV and a dipole correction. Each gas is one molecule in a box, at the same cutoff. The PAW datasets are VASP's Br_GW, H_GW, O_GW_new, Si and Zr_sv_GW, whose projectors are applied in real space on slabs. Structures were converged on r²SCAN+rVV10's own forces, to 0.03 eV/Å unless a doubt says otherwise, by our optimiser, in which a learned potential only chooses the next point. Each energy is then a single point from a fresh start, with its total moment held at a whole number. Where a closed shell on a slab had orbitals that polarise easily, or a narrow gap, a start with opposed moments was tried too, and a triplet if that won, if the gap was narrow or, in r²SCAN+rVV10, if one atom had filled and empty levels close together. A molecule with a small gap was tried at other total moments. Other methods began from r²SCAN+rVV10's moments, and on a slab kept an open shell's total. The lowest state is given, and that search can miss a lower one. The values in HSE06-D3(BJ), rev-vdW-DF2 and RPBE are such single points on r²SCAN+rVV10's structures, and not those methods' own minima or saddles. RPBE has no dispersion term, so can put a state that dispersion binds, as it does a large adsorbed molecule, far too high. Short launches in RPBE start each run, seed its spins, and print the charges of r²SCAN+rVV10's orbitals, which they then hold still. Their energies and forces, of which VASP can warn, aren't used.", "search": "Paths were searched with the potential PET-MAD (PET-MAD-S 1.6, learned from r²SCAN without spin), with D3(BJ) added. From 15 choices of reacting atoms it relaxed 207 poses with the bonds half made, tried to climb from 32 of them to saddles, and drove the bonds from 20 other starts, and found 35 paths, repeats included. The choices were of these sorts: at an OH bonded to one Si and one Zr, with that group's own hydrogen; at an OH bonded to one Si, with that group's own hydrogen; at an OH bonded to one Si and one Zr, with the proton of a neighbour, an OH bonded to one Si. A second learned potential made 184 further searches for saddles. The path that is given began as the second potential's proposal. 9 of the lowest paths were then tried in DFT. The record gives one that runs downhill from the gas if there is one, and otherwise the lowest, preferring those without side reactions. Each saddle has a negative curvature in DFT, and was followed down on both sides. A lower path, or another reaction altogether, may exist.", "clusters": "A value “on a cluster” is the slab's in HSE06-D3(BJ), plus the named method's less HSE06-D3(BJ)'s on H5Br3O3SiZr, which is cut from each structure around the reacting atoms, with H on its 3 cut bonds. A gas is its own cluster. Those runs are PySCF's, all-electron and scalar-relativistic (X2C), with density fitting and no counterpoise correction. The functionals are in x2c-TZVPPall with added diffuse functions, and the VV10 and rVV10 terms are evaluated on densities that were converged without them. CCSD(T) is on restricted Hartree–Fock orbitals in x2c-TZVPPall, with a frozen core, and without the empty natural orbitals that MP2 and HSE06 hardly fill. MP2 adds those orbitals and the step to x2c-QZVPPall with diffuse functions, without extrapolating. Whatever the cluster leaves out, such as most of a molecule's binding by dispersion, stays the hybrid's. As a test of the cut, the change from r²SCAN+rVV10 to HSE06-D3(BJ) in the barrier differs by 0.04 eV between cluster and slab, or 6% of that value. In six other cases, ωB97M-V's values on a cluster lay a mean 0.07 eV (6%) from its values on the whole slab in our DFT code, mostly binding more, and 0.19 eV (25%) for one adsorption.", "zero_point_terms": "They are harmonic, from the vibrations of 10 atoms at and around the reacting bonds, with all the others held. Each is for r²SCAN+rVV10's own states, and needn't suit a method whose value is between others. DFT's are from central differences of 0.03 Å, which soften the turning of an X–H, so that a free H₂'s or HF's reads up to about 200i cm⁻¹. "}, "known_errors": ["This sort of step missed our check against measurements. Against 4 measured apparent activation energies, of silanes with silica's OH and of water with Al–CH₃, with zero-point terms added, r²SCAN+rVV10 was off by 0.27 eV on average (31% of their mean size), and too low in 2. On the same structures the error was 0.26 eV (30%) in HSE06-D3(BJ), 0.28 eV (33%) in rev-vdW-DF2, 0.48 eV (56%) in RPBE. Of 5 differences over 0.3 eV between those cases, r²SCAN+rVV10 had the right sign in 3, and was off by 0.45 eV (55%) on average. One reference was measured in supercritical CO₂, and one is our slope through two measured rates. No barrier of a metal precursor, or on a nitride, was checked. As a rough test of energies, one molecule's ligand exchanges in r²SCAN+rVV10 released this share of a whole cycle's measured heat, which includes the film's condensation: 72% for Al₂O₃. These checks, and any counts of repeated searches, are from calculations in our DFT code, another code. On our DFT code's structures for 81 cases, VASP's barriers and energies differed from that code's by a mean 0.016 eV in r²SCAN+rVV10 (1.4% of their mean size), by 0.009 eV or less in HSE06-D3(BJ) and RPBE (under 1%), and by 0.031 eV in rev-vdW-DF2 (3%). In the 38 quickest of 64 cases that were repeated whole, r²SCAN+rVV10's values differed by a median 0.013 eV (1%). But three of those searches ended with another path or site, and had values up to fourfold, or 1.5 eV, apart.", "In 97 random steps of this kind, searched with one potential, a second search with twice the tries found a path more than 0.1 eV lower, or one with no barrier, in 16, where barriers averaged 0.9 eV. Three slower ones hadn't ended, and neither search can find a mechanism that wasn't among its routes.", "In our DFT code, a finer k-mesh moved barriers and reaction energies by under 0.01 eV on average (under 1%), and by 0.17 eV at most.", "Energies are electronic ones, extrapolated to no smearing, with no zero-point, thermal or entropy terms and no spin–orbit coupling. They hold for this slab and coverage, and the slab's size wasn't varied for this case."], "reacting_bonds": {"site_and_mechanism": "at an OH bonded to one Si and one Zr, with the proton of a neighbour, an OH bonded to one Si", "bonds_to_form": ["H95–Br103"], "bonds_to_break": ["O94–H95"], "pairs_that_the_search_drew_together": ["H98–O94"], "bonds_free_to_break_or_stay": ["Zr101–Br103", "O96–H98"]}, "outcome": "One saddle was found on the path. The path's largest rise is from the surface before the step to the products apart.", "values": [{"quantity": "barrier", "definition": "The energy of the saddle less that of the surface before the step. The path itself starts 0.12 eV above the latter, and no barrier between those two was calculated.", "eV": {"r²SCAN+rVV10": 0.69, "CCSD(T) on a cluster": 0.74, "HSE06-D3(BJ)": 0.69, "rev-vdW-DF2": 0.6, "RPBE": 0.82, "ωB97M-V on a cluster": 0.77}, "agreement": "The slab's 3 methods with dispersion span 0.09 eV, or 13% of r²SCAN+rVV10's value.", "zero_point_term_to_add_eV": {"r²SCAN+rVV10": -0.17}}, {"quantity": "reverse barrier", "definition": "The energy of the saddle less that of the path's end.", "eV": {"r²SCAN+rVV10": 0.19, "CCSD(T) on a cluster": 0.33, "HSE06-D3(BJ)": 0.24, "rev-vdW-DF2": 0.19, "RPBE": 0.3, "ωB97M-V on a cluster": 0.35}, "agreement": "The slab's 3 methods with dispersion span 0.05 eV, or 26% of r²SCAN+rVV10's value.", "zero_point_term_to_add_eV": {"r²SCAN+rVV10": -0.04}}, {"quantity": "largest rise", "definition": "Each method's own largest rise from one state to a later one, between the reactants and the products, among the states that it calculated. In r²SCAN+rVV10 it's from the surface before the step to the products apart.", "eV": {"r²SCAN+rVV10": 0.95, "CCSD(T) on a cluster": 0.88, "HSE06-D3(BJ)": 0.92, "rev-vdW-DF2": 0.81, "RPBE": 0.82, "ωB97M-V on a cluster": 0.9}, "agreement": "The slab's 3 methods with dispersion span 0.14 eV, or 15% of r²SCAN+rVV10's value.", "zero_point_term_to_add_eV": {"r²SCAN+rVV10": -0.17}}, {"quantity": "reaction energy", "definition": "The energy of the products apart less that of the surface before the step. It's negative where the step releases energy. The surface after was relaxed from this path's end, and may not be in its lowest form.", "eV": {"r²SCAN+rVV10": 0.95, "CCSD(T) on a cluster": 0.88, "HSE06-D3(BJ)": 0.92, "rev-vdW-DF2": 0.81, "RPBE": 0.42, "ωB97M-V on a cluster": 0.9}, "agreement": "The slab's 3 methods with dispersion agree on the sign, and span 0.14 eV, or 15% of r²SCAN+rVV10's value. RPBE, without dispersion, has the same sign as r²SCAN+rVV10.", "zero_point_term_to_add_eV": {"r²SCAN+rVV10": -0.17}}, {"quantity": "reaction energy to the lowest product found", "definition": "The same equation's energy, to the lowest product of a separate search over sites and conformers, which a learned potential proposed and DFT relaxed. No path to that product was calculated. This case's series take this value. Its route or site, before it relaxed: at an OH bonded to one Si and one Zr, with that group's own hydrogen. In it O96 is bonded to Si72 and Zr101; Zr101 is bonded to O96, O97, Br102 and Br104.", "eV": {"r²SCAN+rVV10": 0.88, "HSE06-D3(BJ)": 0.8, "rev-vdW-DF2": 0.69, "RPBE": 0.14}, "agreement": "The slab's 3 methods with dispersion agree on the sign, and span 0.19 eV, or 22% of r²SCAN+rVV10's value. RPBE, without dispersion, has the same sign as r²SCAN+rVV10."}, {"quantity": "reaction energy before anything leaves", "definition": "The energy of the path's end less that of the surface before the step.", "eV": {"r²SCAN+rVV10": 0.5, "CCSD(T) on a cluster": 0.42, "HSE06-D3(BJ)": 0.45, "rev-vdW-DF2": 0.41, "RPBE": 0.52, "ωB97M-V on a cluster": 0.41}, "agreement": "The slab's 3 methods with dispersion agree on the sign, and span 0.09 eV, or 18% of r²SCAN+rVV10's value. RPBE, without dispersion, has the same sign as r²SCAN+rVV10.", "zero_point_term_to_add_eV": {"r²SCAN+rVV10": -0.13}}, {"quantity": "desorption energy of what leaves", "definition": "The energy of the products apart less that of the path's end. It includes the surface's relaxation afterwards, and no barrier to it was searched for.", "eV": {"r²SCAN+rVV10": 0.45, "CCSD(T) on a cluster": 0.46, "HSE06-D3(BJ)": 0.47, "rev-vdW-DF2": 0.4, "RPBE": -0.1, "ωB97M-V on a cluster": 0.48}, "agreement": "The slab's 3 methods with dispersion agree on the sign, and span 0.07 eV, or 16% of r²SCAN+rVV10's value. RPBE, without dispersion, has the opposite sign to r²SCAN+rVV10.", "zero_point_term_to_add_eV": {"r²SCAN+rVV10": -0.04}}], "rate_constants": {"about": "log₁₀ of rates in s⁻¹ over one saddle at one site, by harmonic transition-state theory. Each takes its method's energies, and r²SCAN+rVV10's quantum vibrations of the atoms that the zero-point terms cover, with those under 50 cm⁻¹ raised to that. The spread is that of the methods with dispersion. It isn't the whole error, since tunnelling, other paths, anharmonic motion and the other atoms' entropy are left out. None is given where a barrier is too low for the theory, or from a molecule that the method binds by under 3kT. They haven't been checked against measurements, and aren't rates of growth or etching.", "tables": [{"of": "From the surface before the step over the saddle. The products lie above this saddle, so the whole step can be far slower.", "rates": [{"celsius": 100, "log10_per_second": {"r²SCAN+rVV10": 5.8, "CCSD(T) on a cluster": 5.1, "HSE06-D3(BJ)": 5.8, "rev-vdW-DF2": 7.1, "RPBE": 4.0, "ωB97M-V on a cluster": 4.8}, "spread_in_decades": 2.3}, {"celsius": 200, "log10_per_second": {"r²SCAN+rVV10": 7.3, "CCSD(T) on a cluster": 6.8, "HSE06-D3(BJ)": 7.4, "rev-vdW-DF2": 8.3, "RPBE": 5.9, "ωB97M-V on a cluster": 6.5}, "spread_in_decades": 1.8}, {"celsius": 300, "log10_per_second": {"r²SCAN+rVV10": 8.3, "CCSD(T) on a cluster": 7.9, "HSE06-D3(BJ)": 8.4, "rev-vdW-DF2": 9.2, "RPBE": 7.2, "ωB97M-V on a cluster": 7.7}, "spread_in_decades": 1.5}, {"celsius": 400, "log10_per_second": {"r²SCAN+rVV10": 9.1, "CCSD(T) on a cluster": 8.7, "HSE06-D3(BJ)": 9.1, "rev-vdW-DF2": 9.8, "RPBE": 8.1, "ωB97M-V on a cluster": 8.5}, "spread_in_decades": 1.3}]}, {"of": "Backwards from the path's end over the saddle. The molecule can desorb instead, so this doesn't rank gases by how readily they react.", "rates": [{"celsius": 100, "log10_per_second": {"r²SCAN+rVV10": 10.0, "CCSD(T) on a cluster": 8.2, "HSE06-D3(BJ)": 9.4, "rev-vdW-DF2": 10.1, "RPBE": null, "ωB97M-V on a cluster": 7.8}, "spread_in_decades": 2.3}, {"celsius": 200, "log10_per_second": {"r²SCAN+rVV10": 10.4, "CCSD(T) on a cluster": 9.0, "HSE06-D3(BJ)": 9.9, "rev-vdW-DF2": 10.5, "RPBE": null, "ωB97M-V on a cluster": 8.7}, "spread_in_decades": 1.8}, {"celsius": 300, "log10_per_second": {"r²SCAN+rVV10": 10.7, "CCSD(T) on a cluster": 9.5, "HSE06-D3(BJ)": 10.3, "rev-vdW-DF2": 10.7, "RPBE": null, "ωB97M-V on a cluster": 9.2}, "spread_in_decades": 1.5}, {"celsius": 400, "log10_per_second": {"r²SCAN+rVV10": 10.9, "CCSD(T) on a cluster": 9.9, "HSE06-D3(BJ)": 10.5, "rev-vdW-DF2": 10.9, "RPBE": null, "ωB97M-V on a cluster": 9.6}, "spread_in_decades": 1.3}]}]}, "notes": ["HSE06-D3(BJ)'s exact exchange is on VASP's coarser grid (PRECFOCK = Fast). "], "states": {"about": "All of these are r²SCAN+rVV10's, unless a key names another method. An atom's number is its place in the cell, and a bonded neighbour is any atom within about 1.3 times the sum of the covalent radii, which at a saddle can be a mere contact. Energies count from the surface before the step, with any arriving gas far away. An imaginary wavenumber is from DFT's curvature along a direction that the optimiser's model gave, so its size is roughly a lower limit. Stiff vibrations are the harmonic ones above 1300 cm⁻¹, of the atoms around the reacting bonds alone. A slab's gap and edges are those of the whole thin slab at its k-points, surface states and underside included, so they aren't the material's own. Where a molecule has no bound empty level, its LUMO is a state of its box. The dipole is the whole cell's, and is positive where its positive end is on top. Bader's charges are from VASP's smooth valence density, in basins that critic2 found, and in tests lay up to 0.23 e from those of our DFT code (about 6% of Si's, and 10% of H's). ", "in_order": [{"state": "the surface before the step", "is": "a minimum", "energy_eV": 0.0, "lengths_Å": {"H95–Br103": 7.19, "O94–H95": 0.98, "H98–O94": 3.22, "Zr101–Br103": 2.53, "O96–H98": 0.98}, "stiff_vibrations_per_cm": [3489, 3532], "bonded_neighbours_Å": {"O94": "H95 0.98, Si72 1.59", "H95": "O94 0.98", "O96": "H98 0.98, Si72 1.67, Zr101 2.25", "H98": "O96 0.98", "Zr101": "O97 1.97, O96 2.25, Br104 2.47, Br103 2.53, Br102 2.57", "Br103": "Zr101 2.53"}, "bader_charges_e": {"O94": -1.52, "H95": 0.72, "O96": -1.49, "H98": 0.7, "Zr101": 2.38, "Br103": -0.58}, "gap_eV": {"r²SCAN+rVV10": 4.38, "HSE06-D3(BJ)": 5.18}, "band_edges_from_the_vacuum_eV": {"r²SCAN+rVV10": {"highest_filled": -7.75, "lowest_empty": -3.37}, "HSE06-D3(BJ)": {"highest_filled": -8.27, "lowest_empty": -3.09}}, "dipole_e_Å": -0.92}, {"state": "the path's start", "is": "a minimum", "energy_eV": 0.12, "lengths_Å": {"H95–Br103": 2.52, "O94–H95": 0.97, "H98–O94": 3.23, "Zr101–Br103": 2.58, "O96–H98": 0.97}, "other_bonds_since_the_reactants": "O94–Zr101 formed, and O96–Zr101 parted"}, {"state": "the saddle", "is": "a saddle", "energy_eV": 0.69, "lengths_Å": {"H95–Br103": 1.55, "O94–H95": 1.43, "H98–O94": 3.21, "Zr101–Br103": 2.99, "O96–H98": 0.97}, "angles_deg": {"O94–H95–Br103": 148, "Zr101–Br103–H95": 56}, "imaginary_wavenumber_per_cm": 317, "stiff_vibrations_per_cm": [1431, 3661], "bonded_neighbours_Å": {"O94": "Si72 1.63, Zr101 2.04", "H95": "Br103 1.55", "O96": "H98 0.97, Si72 1.62", "H98": "O96 0.97", "Zr101": "O97 1.93, O94 2.04, Br104 2.49, Br102 2.52, Br103 2.99", "Br103": "H95 1.55, Zr101 2.99"}, "bader_charges_e": {"O94": -1.44, "H95": 0.38, "O96": -1.47, "H98": 0.67, "Zr101": 2.42, "Br103": -0.4}, "gap_eV": {"r²SCAN+rVV10": 4.53, "HSE06-D3(BJ)": 5.39}, "dipole_e_Å": -0.47, "other_bonds_since_the_reactants": "O94–Zr101 formed, and O96–Zr101 parted"}, {"state": "the path's end", "is": "a minimum", "energy_eV": 0.5, "lengths_Å": {"H95–Br103": 1.43, "O94–H95": 2.95, "H98–O94": 3.21, "Zr101–Br103": 3.28, "O96–H98": 0.97}, "stiff_vibrations_per_cm": [2522, 3675], "bonded_neighbours_Å": {"O94": "Si72 1.61, Zr101 1.94", "H95": "Br103 1.43", "O96": "H98 0.97, Si72 1.63", "H98": "O96 0.97", "Zr101": "O97 1.94, O94 1.94, Br104 2.51, Br102 2.53, Br103 3.28", "Br103": "H95 1.43, Zr101 3.28"}, "bader_charges_e": {"O94": -1.44, "H95": 0.19, "O96": -1.48, "H98": 0.68, "Zr101": 2.44, "Br103": -0.16}, "gap_eV": {"r²SCAN+rVV10": 4.95, "HSE06-D3(BJ)": 5.82}, "dipole_e_Å": -0.48, "other_bonds_since_the_reactants": "O94–Zr101 formed, and O96–Zr101 parted"}, {"state": "the surface after the step", "is": "a minimum", "lengths_Å": {"H98–O94": 3.21, "O96–H98": 0.97}, "stiff_vibrations_per_cm": [3668], "bonded_neighbours_Å": {"O94": "Si72 1.62, Zr101 1.93", "O96": "H98 0.97, Si72 1.63", "H98": "O96 0.97", "Zr101": "O97 1.92, O94 1.93, Br104 2.50, Br102 2.52"}, "bader_charges_e": {"O94": -1.42, "O96": -1.48, "H98": 0.67, "Zr101": 2.43}, "gap_eV": {"r²SCAN+rVV10": 5.16, "HSE06-D3(BJ)": 6.0}, "band_edges_from_the_vacuum_eV": {"r²SCAN+rVV10": {"highest_filled": -7.84, "lowest_empty": -2.68}, "HSE06-D3(BJ)": {"highest_filled": -8.37, "lowest_empty": -2.38}}, "dipole_e_Å": -0.43, "other_bonds_since_the_reactants": "O94–Zr101 formed, and O96–Zr101 parted"}, {"state": "the leaving gas", "is": "a molecule of HBr", "lengths_Å": {"H95–Br103": 1.42}, "stiff_vibrations_per_cm": [2646], "bonded_neighbours_Å": {"H95": "Br103 1.42", "Br103": "H95 1.42"}, "bader_charges_e": {"H95": 0.12, "Br103": -0.12}, "homo_lumo_gap_eV": {"r²SCAN+rVV10": 6.78, "HSE06-D3(BJ)": 7.31}}]}, "structures": {"about": "Positions in Å of the reacting groups and the atoms that hold them, with the vacuum along +z. The slab is periodic in its plane, so two bonded atoms may be printed a cell apart. The minima and saddles are r²SCAN+rVV10's.", "the path's start": "Si72 8.59 5.63 14.50; O94 7.28 5.75 15.50; H95 6.59 6.37 15.23; O96 9.24 4.16 14.64; O97 7.12 2.95 16.08; H98 10.04 4.10 15.18; Zr101 6.17 4.33 17.04; Br102 4.66 2.87 18.40; Br103 4.28 5.72 15.98; Br104 7.63 5.34 18.80", "the saddle": "Si72 8.58 5.65 14.51; O94 7.32 5.77 15.53; H95 6.40 6.86 15.69; O96 9.25 4.17 14.58; O97 7.05 2.97 16.06; H98 10.03 4.09 15.15; Zr101 5.99 4.53 16.46; Br102 3.82 3.83 15.38; Br103 5.02 7.34 16.22; Br104 5.96 4.59 18.95", "the path's end": "Si72 8.60 5.64 14.50; O94 7.36 5.76 15.53; H95 6.03 8.36 15.92; O96 9.29 4.17 14.55; O97 7.06 2.94 16.08; H98 10.06 4.08 15.12; Zr101 6.14 4.60 16.48; Br102 3.87 4.23 15.42; Br103 5.00 7.67 16.64; Br104 6.16 4.77 18.98"}, "run_times": ["search for the lowest product with the learned potential PET-MAD and D3(BJ), 2 runs (104 to 106 atoms): 637 to 729 s each on 16 vCPUs (AMD EPYC, Intel Xeon).", "first guesses at the step's saddles with the learned potential PET-MAD and D3(BJ), 2 runs (104 to 106 atoms): 540 to 828 s each on 16 vCPUs (AMD EPYC).", "relaxations with a learned potential, and not DFT, 2 runs (102 to 104 atoms): 17 to 83 s each on one shared H100.", "checks of the proposed structures with the learned potential PET-MAD and D3(BJ), 3 runs (104 to 106 atoms): 45 to 114 s each on 8 vCPUs (AMD EPYC, Intel Xeon).", "search for the step's paths with the learned potential PET-MAD and D3(BJ) (104 atoms): 5,175 s on 16 vCPUs (AMD EPYC).", "searches for saddles and their ends with a learned potential, and not DFT, 3 runs (104 atoms): 11 to 246 s each on one shared H100.", "single points of a molecule or a capped cluster in HSE06-D3(BJ), ωB97M-V, r²SCAN+rVV10, in a triple-zeta basis, in PySCF, 3 runs (13 atoms): 96 to 149 s each on 16 vCPUs (AMD EPYC).", "CCSD(T) of a molecule or a capped cluster in a triple-zeta basis, with MP2 in a quadruple-zeta one, in PySCF, 4 runs (11 to 13 atoms): 793 to 4,864 s each on 16 vCPUs (AMD EPYC, Intel Xeon).", "single points of a molecule or a capped cluster in HSE06-D3(BJ), ωB97M-V, r²SCAN+rVV10, in a triple-zeta basis, in PySCF, 2 runs (2 to 11 atoms): 8 to 108 s each on 8 vCPUs (AMD EPYC).", "CCSD(T) of a molecule or a capped cluster in a triple-zeta basis, with MP2 in a quadruple-zeta one, in PySCF (2 atoms): 10 s on 8 vCPUs (AMD EPYC)."]}